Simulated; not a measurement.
{"formula": "Ca2Ir2O7", "space_group": "Fd-3m", "property": "optical response and colour of a metal", "method": {"name": "r²SCAN", "program": "dft", "known_error": "In our tests on 21 metals, its reflectance near 633 nm missed the measured one by 4 percentage points in the median, but by 19 to 28 in copper, TiN and AuAl₂, and in an earlier test by 38 in VN."}, "notes": ["The spectrum is that of independent particles, without local fields or spin–orbit coupling. The free electrons' damping isn't calculated, but taken as 0.1 eV. The transitions between bands are smeared by 0.1 eV, and their lifetimes, which would smooth peaks and dips, are left out.", "A reflectance is a flat surface's at normal incidence, and the colour is that of its mirror reflection in daylight. They and ε are means over polarisations. The film is free-standing and has that mean ε, and the sunlight is AM1.5G. The sphere is far smaller than the wavelength, and a value for a range is a mean over photon energy. The dip is the lowest clear local minimum from 390 to 750 nm, and its place is only rough.", "These are the figures of the magnetic order that is given, and can change much with that order. The plasma energy and colour can be far off if the moments are false.", "The lowest plasmon is taken as the first energy at which ε₁ rises through zero with an ε₂ under 2, or under 5 if that zero is sharp. The strongest peak of energy loss can lie far higher.", "The remaining notes are on the crystal's structure and ground state.", "Without a U, r²SCAN can turn an insulating oxide or halide with moments into a metal.", "r²SCAN can give a metal moments that are too large, or that the real one lacks, and can choose the wrong order."], "caution": "The crystal's structure or ground state is in some doubt; see the notes after the results.", "structure": {"origin_choice": 2, "cell": {"a": 10.189}, "sites": [["Ca", "16c", 0, 0, 0], ["Ir", "16d", 0.5, 0.5, 0.5], ["O", "8a", 0.125, 0.125, 0.125], ["O", "48f", 0.4279, 0.125, 0.125]], "relaxed_in": "r²SCAN", "starting_structure": "a calculated one from the Alexandria database"}, "values": {"unscreened_plasma_energy_of_free_electrons_eV": 2.28, "lowest_plasmon_eV": 1.99, "interband_onset_eV": null, "width_of_clear_window_above_plasmon_eV": 0.09, "reflectance_percent": {"450 nm": 9, "550 nm": 8, "633 nm": 32, "650 nm": 54}, "permittivity_at_633_nm": {"ε1": -0.38, "ε2": 0.72}, "dip_in_reflectance": {"wavelength_nm": 510, "reflectance_percent": 5}, "interband_ε2": {"0.5 eV": 38, "0.75 eV": 35, "1 eV": 20, "1.25 eV": 8.0, "1.5 eV": 2.8, "2 eV": 0.72, "3 eV": 0.75, "5 eV": 3.8}, "plasmonic_quality_−ε1/ε2_at_633_nm": 0.53, "colour_CIELAB": {"L*": 36, "a*": 29, "b*": 2, "C*": 29}, "sunlight_absorbed_by_an_opaque_piece_percent": 51, "daylight_through_a_10_nm_film_percent": 87, "absorption_of_a_small_sphere_in_water_um2_per_um3": {"400 to 700 nm": 14, "700 to 1350 nm": 31}, "mean_interband_ε2_from_800_to_2500_nm": 20}, "ground_state": {"method": "r²SCAN", "program": "dft", "energy_above_hull_meV_per_atom": 0, "magnetic_order": "ferromagnetic"}, "notes_on_the_results": {"notes": ["The DFT code found the electrons' ground state again for the spectrum, with its own PAW datasets, at the structure that an earlier build had relaxed. Its warning of lost_moment is only that some moments ended smaller than they began. We checked that they keep the ground state's order, and roughly its sizes. The spectrum's ε₁ includes, at each photon energy, the part from the empty bands above those that are summed, and from the atoms' cores where their datasets allow that.", "With the transitions between bands, the lowest plasmon lies at 1.99 eV, where the mean ε₁ rises through zero and ε₂, with the free electrons' part, is 0.78.", "Up to 8 eV, the mean ε₂ of the transitions between bands has local peaks of 1.5 at 2.3 eV, 6.3 at 4.3 eV and 3.9 at 6.2 eV. It is already over 1 at 0.3 eV, the lowest energy that is looked at, so no onset is given. But it falls under 1 higher up. Counting only energies below 5 eV, it stays there longest from 1.74 eV, and that stretch ends at 2.09 eV. It stays under 1 from the plasmon up to 2.09 eV, which is a clear window of 0.09 eV, less than the transitions are smeared by.", "Between 0.5 and 5 eV, a small sphere of it in water absorbs with its most prominent peak at 1.73 eV, where its cross-section for each volume is 162 μm² per μm³ and ε is −3.4 + 1.1i. The sphere's plasmon needs ε₁ near −3.5 and a small ε₂.", "The remaining notes are on the crystal's structure and ground state.", "The moments vanish in a run with spin–orbit coupling, so the magnetic order that is given may exist only without it."]}, "run_times": {"this_property": ["r²SCAN single point with independent-particle optics (22 atoms, 7×7×7 k-mesh, 127 empty bands, k·p interpolation between the k-points, spin-polarised): 2.1 min on 16 vCPUs (Intel Xeon)."]}}